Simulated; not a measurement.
{"material": "K(110) on Sr-ended SrHfO₃(010) (orthorhombic perovskite structure)", "family": "metal films on oxides and halides", "design": {"metal": "K(110)", "substrate": "SrHfO3(010):Sr"}, "interface": "K(110) on Sr-ended SrHfO₃(010) (orthorhombic perovskite structure)", "metal_structure": "bcc", "model": "A clean film on a clean face, at 0 K. It is strained to a common cell with at least six of its atoms to a layer, and never to a smaller one or a multiple of that, even where the two lattices match, so it usually meets the face at many different sites. The work of adhesion is the work to part them, or twice the metal's surface energy if that is less. The contact angle follows from it by the Young–Dupré equation.", "method": "r²SCAN+rVV10 with PAW at 450 eV, in the DFT code. The learned potential PET-MAD searched for the face's reconstruction and the film's placing, and DFT relaxed the lowest that it found, with the ceramic's lower half held and the film's outer layers rigid. There is no dipole correction. Each material's crystal and surface energy, and an insulator's band edges, were calculated once beforehand, and aren't among this design's timed runs.", "check_against_measurements": {"summary": "The work of adhesion was compared with published wetting, mostly read at second hand (Harding 1970, Ogino 1973, Li 1992, Gladkikh 2015, and others). Nearly all is of liquid drops, whose works were divided by 0.78, the median ratio of the liquids' measured tensions to the calculated surface energies. On 46 pairs, changes were 0.73 J/m² off, against 0.84 for predicting none, but changes of substrate alone were no better than predicting none, and Fe, Co and Ni on silica came out about 1 J/m² too low. So the least change is supported only for a change of metal. A single contact angle, fitted to all pairs, does better, at 0.60. Pairs that reacted in the laboratory were left out, though some are allowed here, such as Ti on MgO. The angle was not scored, and the height and the barrier are unchecked. Three pairs that were found later, on Y₂O₃ and BaTiO₃, were missed by 0.4 to 0.6 J/m², and leave those figures nearly as they are. Only 16 of the listed crystals were compared, so the rest are unchecked, as are films of Sb, Bi and compounds.", "properties": {"work of adhesion": {"bar": "missed, with an error in a change of 0.73 J/m² where at most 0.45 was allowed, and 73% of signs right where 80% were needed", "least_change_taken_as_resolved": "0.8 J/m²"}}, "failed": {"a work of adhesion's change between two substrates": "an error in a change of 0.68 J/m², against a bar of 0.45 and 0.60 for predicting no change"}}, "warnings": ["This face's ending names its highest atoms, or an ionic crystal's highest cation, which needn't make up its whole outer plane."], "caution": "Some of these results are doubtful; see the notes after them.", "work_of_adhesion_J_per_m2": 0.26, "work_to_part_J_per_m2": 0.37, "work_to_part_before_sides_relax_J_per_m2": 0.44, "work_to_part_by_PET_MAD_J_per_m2": 0.21, "given_back_as_sides_relax_J_per_m2": {"film": 0.06, "ceramic": 0.01}, "contact_angle_degrees": 0, "metal_surface_energy_J_per_m2": 0.13, "ceramic_surface_energy_mean_of_both_faces_J_per_m2": 1.52, "first_layer_above_highest_ceramic_atom_angstrom": 2.75, "first_layer_to_nearest_ceramic_atom": {"K–Sr": {"least_angstrom": 3.84, "mean_angstrom": 3.93, "film_atoms": 7, "film_atoms_near_the_least": 7, "near_means_within_angstrom": 0.35}, "K–O": {"least_angstrom": 2.77, "mean_angstrom": 2.78, "film_atoms": 7, "film_atoms_near_the_least": 7, "near_means_within_angstrom": 0.35}, "K–Hf": {"least_angstrom": 4.74, "mean_angstrom": 4.77, "film_atoms": 7, "film_atoms_near_the_least": 7, "near_means_within_angstrom": 0.35}}, "in_the_top_angstrom_of_a_cell_of_the_bare_face": "2 O and 2 Sr", "area_angstrom2": 133.1, "film_principal_strains": [0.0206, -0.0629], "angle_as_laid_between_film_shortest_in_plane_bond_and_face_shortest_repeat_degrees": 21.9, "k_mesh": [3, 2, 1], "electron_barrier_with_HSE06_edges_eV": 1.76, "ceramic_HSE06_gap_on_its_mesh_eV": 5.88, "barrier_range_over_the_middle_atoms_eV": 0.61, "barrier_definition": "The bulk's HSE06 conduction edge, lined up on the electrostatic potential at the slab's middle atoms, less the slab's r²SCAN+rVV10 Fermi level. The range is the span of those atoms' line-ups. That span is between single sites of a thin, relaxed slab, and isn't the mean's error. In 173 test designs the innermost atoms alone moved the mean by at most about 0.25 eV.", "bulk_HSE06_and_r2SCAN_edges_seconds_on_16_CPUs": 79, "crystals": ["SrHfO₃ is indexed in Pnma, with a = 5.781 Å, b = 8.139 Å, c = 5.754 Å, as DFT relaxed it. It started from the Materials Project's entry mp-3378, which PET-MAD relaxed first."], "structure_relaxed_by_PET_MAD": {"cell_angstrom": [[-11.507, 0.0, 0.0], [-5.754, -11.562, 0.0], [0.0, 0.0, 31.594]], "elements": ["Sr", "Sr", "Sr", "Sr", "Sr", "Sr", "Sr", "Sr", "O", "O", "O", "O", "O", "O", "O", "O", "O", "O", "O", "O", "O", "O", "O", "O", "Hf", "Hf", "Hf", "Hf", "Hf", "Hf", "Hf", "Hf", "O", "O", "O", "O", "O", "O", "O", "O", "Sr", "Sr", "Sr", "Sr", "Sr", "Sr", "Sr", "Sr", "O", "O", "O", "O", "O", "O", "O", "O", "O", "O", "O", "O", "O", "O", "O", "O", "Hf", "Hf", "Hf", "Hf", "Hf", "Hf", "Hf", "Hf", "O", "O", "O", "O", "O", "O", "O", "O", "K", "K", "K", "K", "K", "K", "K", "K", "K", "K", "K", "K", "K", "K", "K", "K", "K", "K", "K", "K", "K", "K", "K", "K", "K", "K", "K", "K"], "positions_angstrom": [[-11.612, -11.411, 11.648], [-5.819, -11.377, 11.62], [-5.848, -5.569, 11.65], [-11.581, -5.557, 11.617], [-8.561, -8.472, 11.658], [-14.296, -8.47, 11.668], [-2.75, -2.728, 11.634], [-8.583, -2.699, 11.614], [-6.113, -8.804, 11.845], [-11.855, -8.847, 11.847], [-11.849, -3.05, 11.782], [-6.128, -3.011, 11.842], [-8.316, -5.878, 11.85], [-14.014, -5.891, 11.843], [-2.497, -0.175, 11.836], [-8.322, -0.156, 11.848], [-9.839, -9.901, 10.077], [-15.599, -9.892, 10.077], [-4.104, -4.124, 10.078], [-9.85, -4.122, 10.032], [-10.29, -7.018, 10.071], [-4.541, -7.006, 10.083], [-4.541, -1.228, 10.065], [-10.293, -1.226, 10.042], [-8.646, -5.77, 9.808], [-2.892, -5.772, 9.812], [-8.642, -11.556, 9.817], [-14.402, -11.546, 9.807], [-11.497, -8.671, 9.82], [-5.745, -8.658, 9.818], [-5.744, -2.879, 9.812], [-11.503, -2.878, 9.791], [-6.965, -10.347, 9.556], [-12.722, -10.355, 9.555], [-12.737, -4.564, 9.526], [-6.972, -4.564, 9.554], [-7.416, -7.451, 9.566], [-13.17, -7.46, 9.572], [-1.664, -1.672, 9.532], [-7.415, -1.668, 9.557], [-8.598, -8.824, 7.725], [-14.352, -8.824, 7.725], [-2.844, -3.043, 7.725], [-8.598, -3.043, 7.725], [-5.786, -5.933, 7.725], [-11.54, -5.933, 7.725], [-11.54, -0.152, 7.725], [-5.786, -0.152, 7.725], [-9.036, -11.475, 7.725], [-14.79, -11.475, 7.725], [-3.282, -5.694, 7.725], [-9.036, -5.694, 7.725], [-11.102, -8.585, 7.725], [-5.348, -8.585, 7.725], [-5.348, -2.804, 7.725], [-11.102, -2.804, 7.725], [-7.269, -7.304, 6.043], [-13.023, -7.304, 6.043], [-1.515, -1.523, 6.043], [-7.269, -1.523, 6.043], [-7.115, -10.195, 6.042], [-12.869, -10.195, 6.042], [-12.869, -4.414, 6.042], [-7.115, -4.414, 6.042], [-11.451, -8.695, 5.801], [-5.697, -8.695, 5.801], [-5.697, -2.914, 5.801], [-11.451, -2.914, 5.801], [-8.687, -5.804, 5.801], [-2.933, -5.804, 5.801], [-2.933, -0.023, 5.801], [-8.687, -0.023, 5.801], [-10.18, -7.123, 5.5], [-4.426, -7.123, 5.5], [-4.426, -1.342, 5.5], [-10.18, -1.342, 5.5], [-9.958, -10.013, 5.503], [-15.712, -10.013, 5.503], [-4.205, -4.232, 5.503], [-9.958, -4.232, 5.503], [-20.444, -5.381, 14.574], [-14.008, -5.522, 14.63], [-17.366, -8.378, 14.565], [-14.649, -11.658, 14.648], [-22.994, -8.825, 14.592], [-19.684, -11.866, 14.608], [-17.286, -2.805, 14.593], [-9.37, -2.258, 18.461], [-13.596, -3.449, 18.481], [-17.563, -5.44, 18.389], [-14.354, -8.627, 18.432], [-21.822, -6.929, 18.597], [-18.399, -10.322, 18.609], [-22.678, -11.805, 18.411], [-21.296, -4.513, 22.345], [-13.899, -6.164, 22.345], [-18.009, -7.816, 22.345], [-14.721, -11.12, 22.345], [-22.118, -9.468, 22.345], [-18.83, -12.771, 22.345], [-17.187, -2.861, 22.345], [-9.378, -2.035, 26.094], [-13.488, -3.687, 26.094], [-17.598, -5.338, 26.094], [-14.31, -8.642, 26.094], [-21.708, -6.99, 26.094], [-18.42, -10.294, 26.094], [-22.529, -11.945, 26.094]]}, "structure_relaxed_by_DFT": {"cell_angstrom": [[-11.507, 0.0, 0.0], [-5.754, -11.562, 0.0], [0.0, 0.0, 31.594]], "elements": ["Sr", "Sr", "Sr", "Sr", "Sr", "Sr", "Sr", "Sr", "O", "O", "O", "O", "O", "O", "O", "O", "O", "O", "O", "O", "O", "O", "O", "O", "Hf", "Hf", "Hf", "Hf", "Hf", "Hf", "Hf", "Hf", "O", "O", "O", "O", "O", "O", "O", "O", "Sr", "Sr", "Sr", "Sr", "Sr", "Sr", "Sr", "Sr", "O", "O", "O", "O", "O", "O", "O", "O", "O", "O", "O", "O", "O", "O", "O", "O", "Hf", "Hf", "Hf", "Hf", "Hf", "Hf", "Hf", "Hf", "O", "O", "O", "O", "O", "O", "O", "O", "K", "K", "K", "K", "K", "K", "K", "K", "K", "K", "K", "K", "K", "K", "K", "K", "K", "K", "K", "K", "K", "K", "K", "K", "K", "K", "K", "K"], "positions_angstrom": [[-11.613, -11.411, 11.662], [-5.813, -11.38, 11.642], [-5.849, -5.578, 11.658], [-11.562, -5.536, 11.646], [-8.562, -8.471, 11.667], [-14.299, -8.464, 11.675], [-2.748, -2.728, 11.649], [-8.588, -2.707, 11.634], [-6.11, -8.769, 11.835], [-11.852, -8.836, 11.833], [-11.844, -3.024, 11.761], [-6.128, -2.998, 11.826], [-8.325, -5.85, 11.837], [-14.002, -5.866, 11.826], [-2.492, -0.163, 11.824], [-8.331, -0.146, 11.835], [-9.826, -9.877, 10.055], [-15.588, -9.87, 10.06], [-4.09, -4.102, 10.058], [-9.836, -4.094, 10.006], [-10.302, -6.992, 10.055], [-4.544, -6.984, 10.063], [-4.55, -1.205, 10.048], [-10.308, -1.197, 10.017], [-8.643, -5.76, 9.814], [-2.88, -5.762, 9.821], [-8.636, -11.549, 9.827], [-14.397, -11.541, 9.816], [-11.498, -8.662, 9.831], [-5.744, -8.649, 9.83], [-5.746, -2.871, 9.824], [-11.505, -2.866, 9.792], [-6.964, -10.335, 9.549], [-12.722, -10.344, 9.543], [-12.732, -4.553, 9.509], [-6.971, -4.554, 9.539], [-7.414, -7.438, 9.553], [-13.169, -7.453, 9.553], [-1.666, -1.662, 9.51], [-7.416, -1.66, 9.543], [-8.598, -8.824, 7.725], [-14.352, -8.824, 7.725], [-2.844, -3.043, 7.725], [-8.598, -3.043, 7.725], [-5.786, -5.933, 7.725], [-11.54, -5.933, 7.725], [-11.54, -0.152, 7.725], [-5.786, -0.152, 7.725], [-9.036, -11.475, 7.725], [-14.79, -11.475, 7.725], [-3.282, -5.694, 7.725], [-9.036, -5.694, 7.725], [-11.102, -8.585, 7.725], [-5.348, -8.585, 7.725], [-5.348, -2.804, 7.725], [-11.102, -2.804, 7.725], [-7.269, -7.304, 6.043], [-13.023, -7.304, 6.043], [-1.515, -1.523, 6.043], [-7.269, -1.523, 6.043], [-7.115, -10.195, 6.042], [-12.869, -10.195, 6.042], [-12.869, -4.414, 6.042], [-7.115, -4.414, 6.042], [-11.451, -8.695, 5.801], [-5.697, -8.695, 5.801], [-5.697, -2.914, 5.801], [-11.451, -2.914, 5.801], [-8.687, -5.804, 5.801], [-2.933, -5.804, 5.801], [-2.933, -0.023, 5.801], [-8.687, -0.023, 5.801], [-10.18, -7.123, 5.5], [-4.426, -7.123, 5.5], [-4.426, -1.342, 5.5], [-10.18, -1.342, 5.5], [-9.958, -10.013, 5.503], [-15.712, -10.013, 5.503], [-4.205, -4.232, 5.503], [-9.958, -4.232, 5.503], [-20.329, -5.477, 14.578], [-14.034, -5.557, 14.589], [-17.373, -8.409, 14.566], [-14.572, -11.642, 14.604], [-23.008, -8.837, 14.583], [-19.732, -11.842, 14.6], [-17.302, -2.828, 14.568], [-9.43, -2.214, 18.354], [-13.562, -3.507, 18.42], [-17.559, -5.389, 18.402], [-14.364, -8.62, 18.377], [-21.773, -6.989, 18.541], [-18.434, -10.28, 18.577], [-22.654, -11.859, 18.381], [-21.296, -4.511, 22.319], [-13.899, -6.163, 22.319], [-18.008, -7.814, 22.319], [-14.72, -11.118, 22.319], [-22.118, -9.466, 22.319], [-18.83, -12.77, 22.319], [-17.186, -2.859, 22.319], [-9.378, -2.033, 26.068], [-13.488, -3.685, 26.068], [-17.598, -5.337, 26.068], [-14.31, -8.64, 26.068], [-21.707, -6.989, 26.068], [-18.419, -10.292, 26.068], [-22.529, -11.944, 26.068]]}, "work_of_adhesion_is_capped": "The calculated work to part is larger than the metal's own work of cohesion, so the work of adhesion is the latter. The work to part is the interface's, and a margin of under about 0.1 J/m² doesn't settle which would break first.", "notes_on_the_results": {"warnings": ["The first layer's atoms have moved sideways against one another by 0.9 Å in rms, so that layer has turned or rearranged under the rest of the film, and the results are for that structure. In PET-MAD this placing takes 0.21 J/m² to part, against a median of 0.21 for all 16."]}, "run_times": ["search of a film's placings with PET-MAD (108 atoms): 73 s on 16 vCPUs (Intel Xeon).", "r²SCAN+rVV10 relaxation of a slab, 5 runs (28 to 108 atoms): 29 to 256 s each on 16 vCPUs (AMD EPYC, Intel Xeon).", "r²SCAN+rVV10 levels of a slab (108 atoms): 77 s on 16 vCPUs (AMD EPYC)."]}